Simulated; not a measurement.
{"formula": "Na3Tm2InSe6", "space_group": "C2/m", "property": "point defect", "of": {"defect": "Sn on In's site"}, "method": {"name": "HSE06 supercell at one k-point, with the atoms held where r²SCAN+rVV10 left them after a search in PBEsol, and corrected for its size", "program": "VASP 6.6.1, with our DFT code for the band gap and the permittivities, and pydefect 0.10.1 for the correction"}, "notes": ["Charges from +1 to −1 were calculated, in a supercell of 48 atoms whose images lie 10.8 Å apart. There, at one mean-value k-point, away from Γ, VASP relaxed eleven defect structures with PBEsol, and then, with r²SCAN+rVV10, the best at each charge that the defect held. A relaxation stops, often at its first step in the second functional, once it is predicted to gain under 4 meV more in the first or 8 meV in the second, and that gain is counted. One that runs out of steps may have up to 50 meV left. The size correction (after Kumagai and Oba) uses a static permittivity of 9.2 to 16.6 by axis.", "Only the nearest neighbours are listed, so longer bonds may be left out.", "The remaining notes are on the crystal's structure and ground state.", "Tm is calculated as trivalent, with its 4f electrons held in the core, so their moment and levels are left out. Its PAW file is pslibrary's, regenerated with an added f projector that was set by agreement with VASP.", "Tm's empty 4f level may really lie below the conduction band, and narrow the gap.", "The gap in r²SCAN+rVV10 is typically 20 to 30% too narrow, by our tests."], "caution": "Some of these results are doubtful; see the notes after them.", "values": {"host_band_gap_eV": 2.21, "stable_charges": [1, 0, -1], "transition_levels": [{"charges": "+1/0", "above_valence_band_eV": 1.23, "below_conduction_band_eV": 0.98}, {"charges": "0/-1", "above_valence_band_eV": 1.29, "below_conduction_band_eV": 0.91}]}, "structure": {"cell": {"a": 6.973, "b": 12.076, "c": 7.272, "beta": 108.61}, "sites": [["Na", "2a", 0, 0, 0], ["Na", "4g", 0, 0.3342, 0], ["Tm", "4h", 0, 0.1667, 0.5], ["In", "2d", 0, 0.5, 0.5], ["Se", "4i", 0.247, 0, 0.7281], ["Se", "8j", 0.2409, 0.3353, 0.7289]], "relaxed_in": "r²SCAN+rVV10", "starting_structure": "a calculated one from the Alexandria database"}, "ground_state": {"method": "r²SCAN+rVV10", "program": "our DFT code", "energy_above_hull_meV_per_atom": 19, "magnetic_order_without_4f_moments": "none"}, "notes_on_the_results": {"notes": ["VASP then ran HSE06 on three of the defect's structures and on the perfect cell, with the atoms held. Those are the states that were stable in r²SCAN or might become so, and the hybrid hasn't tested any other charge. The valence-band top is the perfect cell's highest level, moved by r²SCAN's step from its k-point to the true top, and the gap of 2.2 eV is HSE06's by our DFT code. The 4f electrons of Tm are held in the core, so any band edge, level or trapping that they would bring is left out.", "As the Fermi level rises through the gap, the defect's charge goes from +1 to 0, then −1. (+1/0) lies 1.23 eV above the valence-band top and 0.98 eV below the conduction-band bottom. (0/−1) lies 1.29 eV above the valence-band top and 0.91 eV below the conduction-band bottom.", "Counting from the valence-band top, the study from r²SCAN+rVV10's energies, in the same gap, has (+1/0) at 1.13 eV; (0/−1) at 1.27 eV.", "At a charge of +1, it has 6 Se at 2.73 Å, where In had 6 Se at 2.78 Å. At a charge of 0, with one unpaired electron and 36% of the atoms' spin on one Sn, it has 6 Se at 2.82 Å, where In had 6 Se at 2.78 Å. At a charge of −1, it has 6 Se at 2.93 Å, where In had 6 Se at 2.78 Å.", "The charge 0 is stable by only 0.03 eV, which is within this method's error, so it may not be stable at all."], "on_the_method": {"known_error": "Twenty donors' levels were 0.13 eV from measured ones on average, but the eight deeper than 0.1 eV were 0.3 off and the worst 1.2."}}, "run_times": {"this_property": ["Our DFT code, r²SCAN single point, 2 runs (12 atoms): 21 s (32 k-points) and 47 s (135 k-points) on 4 vCPUs (Intel Xeon).", "Our DFT code, r²SCAN single point with band energies (12 atoms, 32 k-points, bands at 84 k-points): 12 s on 16 vCPUs (AMD EPYC).", "Our DFT code, r²SCAN single point with band energies, 3 runs (12 atoms): from 13 s (32 k-points, bands at 11 k-points) to 25 s (84 k-points, bands at 4 k-points) on 4 vCPUs (Intel Xeon), summing to 57 s.", "Our DFT code, HSE06 single point with band energies (12 atoms, 36 k-points, bands at 2 k-points): 97 s on 16 vCPUs (AMD EPYC).", "Our DFT code, r²SCAN DFPT Γ-point phonons, permittivity and Born charges with their ground state (12 atoms, 60 k-points, 320-point k-mesh for the field's response in a reduced basis): 15 min on 16 vCPUs (Intel Xeon).", "pydefect, finite-size charge corrections, 12 runs: 2 to 3 s each on 4 vCPUs (AMD EPYC), summing to 25 s.", "Its runs, timed or not, include those on the perfect crystal, and the semilocal search for the defect's structures."]}}